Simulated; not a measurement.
{"material": "amorphous Si₀.₆Ti₀.₄O₂ on Si", "family": "amorphous insulators on silicon, germanium and other cubic channels", "design": {"channel": "Si", "host": "Si", "guest": "Ti", "share": 0.4, "nitrogen": 0}, "what": "one periodic stack of amorphous Si₀.₆Ti₀.₄O₂ and Si(001), with two interfaces", "formula": "Ti16O96Si112", "method": "A stack is periodic, with two abrupt interfaces on Si(001), and has no native oxide, interlayer, hydrogen or fixed charge. The insulator has just enough extra anions to take the electrons of the faces' cut bonds. The insulator was melted and quenched between the faces by the learned potential PET-MAD, with every mass set to 25 u, under restraints that keep the channel whole, its back bonds free of anions, the anions apart and the film unpolarised. Then r²SCAN relaxed it for up to about eight steps at one k-point, with the channel's inner planes held, and lined up the two sides by the potentials at their atoms. The insulator's edges are medians over 6 cells of the glass alone, which PET-MAD quenched and r²SCAN relaxed. They are from PBE0 with 1/ε∞ of exact exchange, in one snapshot of PET-MAD's zero-point and 300 K vibrations. The channel's edges are HSE06's at r²SCAN's lattice, with the valence edge raised as spin–orbit coupling raises r²SCAN's. The code is our DFT code, but for the channel's lattice and spin–orbit shift and the glass's ε∞, which are VASP's.", "check_against_measurements": {"summary": "This method failed its check, against internal photoemission from one group on 12 channels and photoemission from seven groups on silicon. Between channels, a change in the insulator's conduction edge over the channel's valence edge was 0.68 eV off (root mean square), where 0.5 was allowed and predicting no change gives 0.70. A change of insulator was 0.69 eV off for electrons, against 0.64, and 0.87 for holes, against 0.92. Without silica, both were about twice as far off as predicting no change. Against internal photoemission, the conduction edges of insulators other than silica lay 0.5 eV too low on silicon, on average, and 0.5 eV too high on germanium. Barriers for holes were 0.7 eV too high on average, and Al₂O₃'s and HfO₂'s on silicon 0.9 to 2.3 eV too high. Nine of the alloy channels weren't compared, SiGe among them. The channel's gap, which the barrier for electrons subtracts, is unchecked, as are the density, the permittivity and the bonds.", "properties": {}}, "caveats": ["The potential feels no long-range field, and it sets where the ions near the interface end up, and so the interface's dipole. Melting eight pairs again in r²SCAN moved their mean barriers by up to 0.7 eV, and the standard errors leave that out.", "A stack has a gap if r²SCAN gives it over 0.3 eV at its one k-point. The others are averaged in, and the mean is unsound if they are the majority.", "By our own rule, a cell is partly crystallised if its cations' strongest Bragg peak is over half a perfect crystal's. Glassy ones have 0.15 to 0.4 of it, and some lie between.", "The hybrid's gaps of these glasses can miss those of real films by about 2 eV either way. Silica's is 9.9 eV against a measured 8.9 (Afanas'ev and Stesmans, 2000)."], "against_photoemission": "This very pair wasn't compared. In the check's Si₀.₆Hf₀.₄O₂ on Si, the insulator's conduction edge over the channel's valence edge is 0.28 eV above one group's measured value, and the barrier for holes is 1.22 eV above one group's measured value. In the check's SiO₂ on Si, the insulator's conduction edge over the channel's valence edge is 0.11 eV below the median of 3 series of measurements (whose values span 0.2 eV), and the barrier for holes is 1.13 eV above the median of 5 series of measurements (whose values span 0.5 eV). This design may miss by another amount.", "this_stack": {"electron_barrier_ev": null, "hole_barrier_ev": null, "r2scan_gap_at_one_k_point_ev": 0.096}, "mean_of_all_stacks": {"electron_barrier_ev": null, "hole_barrier_ev": null, "percent_with_a_gap": 40.0}, "partly_crystallised": false, "strongest_bragg_peak_of_the_cations": 0.317, "mean_atom_of_the_channel_faces": {"bonds_to_insulator_anions": 2.125, "bonds_to_insulator_cations": 0.0, "bonds_along_the_face": 0.0, "share_with_under_four_bonds": 0.0}, "largest_force_left_ev_angstrom": 0.106, "quench_ps": 13.8, "structure_from_learned_potential": {"lattice_angstrom": [[10.88, 0.0, 0.0], [0.0, 10.88, 0.0], [0.0, 0.0, 32.176]], "sites_fractional": [["Si", 0.059, 0.0516, 0.4298], ["Si", 0.2552, 0.2587, 0.4095], ["Si", 0.9679, 0.4778, 0.4239], ["Si", 0.29, 0.7727, 0.4177], ["Si", 0.4858, 0.9883, 0.416], ["Si", 0.779, 0.2556, 0.4233], ["Si", 0.4546, 0.4589, 0.4223], ["Si", 0.7065, 0.7739, 0.4434], ["Si", 0.115, 0.3863, 0.3772], ["Si", 0.3815, 0.1274, 0.3735], ["Si", 0.1246, 0.8782, 0.3869], ["Si", 0.3798, 0.6186, 0.3764], ["Si", 0.6236, 0.3674, 0.3855], ["Si", 0.8944, 0.1238, 0.3823], ["Si", 0.631, 0.8718, 0.3786], ["Si", 0.8569, 0.6362, 0.389], ["Si", 0.001, 0.2512, 0.3365], ["Si", 0.2464, 0.996, 0.3382], ["Si", 0.9941, 0.7503, 0.3435], ["Si", 0.2471, 0.5028, 0.336], ["Si", 0.5082, 0.2548, 0.3365], ["Si", 0.7575, 0.002, 0.3398], ["Si", 0.5049, 0.7496, 0.3367], ["Si", 0.747, 0.5031, 0.3424], ["Si", 0.125, 0.125, 0.2959], ["Si", 0.375, 0.375, 0.2959], ["Si", 0.125, 0.625, 0.2959], ["Si", 0.375, 0.875, 0.2959], ["Si", 0.625, 0.125, 0.2959], ["Si", 0.875, 0.375, 0.2959], ["Si", 0.625, 0.625, 0.2959], ["Si", 0.875, 0.875, 0.2959], ["Si", 0.0, 0.0, 0.2536], ["Si", 0.25, 0.25, 0.2536], ["Si", 0.0, 0.5, 0.2536], ["Si", 0.25, 0.75, 0.2536], ["Si", 0.5, 0.0, 0.2536], ["Si", 0.75, 0.25, 0.2536], ["Si", 0.5, 0.5, 0.2536], ["Si", 0.75, 0.75, 0.2536], ["Si", 0.125, 0.375, 0.2113], ["Si", 0.375, 0.125, 0.2113], ["Si", 0.125, 0.875, 0.2113], ["Si", 0.375, 0.625, 0.2113], ["Si", 0.625, 0.375, 0.2113], ["Si", 0.875, 0.125, 0.2113], ["Si", 0.625, 0.875, 0.2113], ["Si", 0.875, 0.625, 0.2113], ["Si", 0.0, 0.25, 0.1691], ["Si", 0.25, 0.0, 0.1691], ["Si", 0.0, 0.75, 0.1691], ["Si", 0.25, 0.5, 0.1691], ["Si", 0.5, 0.25, 0.1691], ["Si", 0.75, 0.0, 0.1691], ["Si", 0.5, 0.75, 0.1691], ["Si", 0.75, 0.5, 0.1691], ["Si", 0.125, 0.125, 0.1268], ["Si", 0.375, 0.375, 0.1268], ["Si", 0.125, 0.625, 0.1268], ["Si", 0.375, 0.875, 0.1268], ["Si", 0.625, 0.125, 0.1268], ["Si", 0.875, 0.375, 0.1268], ["Si", 0.625, 0.625, 0.1268], ["Si", 0.875, 0.875, 0.1268], ["Si", 0.9976, 0.0011, 0.0848], ["Si", 0.2512, 0.2501, 0.082], ["Si", 0.0067, 0.4965, 0.0829], ["Si", 0.2564, 0.7429, 0.0884], ["Si", 0.5038, 0.9968, 0.0851], ["Si", 0.7424, 0.2526, 0.0833], ["Si", 0.5018, 0.4931, 0.0826], ["Si", 0.7546, 0.7461, 0.0834], ["Si", 0.1342, 0.3764, 0.0365], ["Si", 0.3781, 0.1177, 0.0421], ["Si", 0.1298, 0.8647, 0.0497], ["Si", 0.3747, 0.6223, 0.0441], ["Si", 0.6101, 0.3648, 0.0349], ["Si", 0.8724, 0.1289, 0.0438], ["Si", 0.6267, 0.8701, 0.0425], ["Si", 0.8807, 0.621, 0.0403], ["Si", 0.9926, 0.2828, 0.9891], ["Si", 0.277, 0.9592, 0.0086], ["Si", 0.0323, 0.7355, 0.0026], ["Si", 0.2426, 0.5365, 0.9935], ["Si", 0.5004, 0.2014, 0.9884], ["Si", 0.7274, 0.0201, 0.0032], ["Si", 0.4823, 0.7595, 0.0025], ["Si", 0.7725, 0.4698, 0.002], ["O", 0.2046, 0.0099, 0.9674], ["O", 0.8597, 0.3513, 0.9918], ["O", 0.0146, 0.0737, 0.5607], ["O", 0.3596, 0.9935, 0.9039], ["O", 0.4168, 0.251, 0.56], ["O", 0.6013, 0.9236, 0.5933], ["O", 0.6873, 0.2867, 0.7582], ["Si", 0.6861, 0.036, 0.4778], ["O", 0.1475, 0.8375, 0.7769], ["O", 0.2514, 0.4731, 0.6438], ["O", 0.0527, 0.3542, 0.9479], ["Ti", 0.7428, 0.9544, 0.9078], ["Si", 0.4502, 0.6685, 0.477], ["O", 0.8427, 0.6823, 0.6788], ["O", 0.4398, 0.4961, 0.5709], ["O", 0.7533, 0.9126, 0.4592], ["Si", 0.758, 0.7433, 0.7141], ["O", 0.0354, 0.5115, 0.4687], ["O", 0.5202, 0.6851, 0.9597], ["Ti", 0.0229, 0.1488, 0.6986], ["O", 0.3101, 0.7007, 0.4622], ["Si", 0.5391, 0.5909, 0.734], ["Si", 0.079, 0.1252, 0.5187], ["O", 0.1491, 0.2649, 0.7074], ["O", 0.0034, 0.838, 0.9663], ["O", 0.6576, 0.8398, 0.6958], ["Ti", 0.3001, 0.2759, 0.7379], ["O", 0.4298, 0.2606, 0.704], ["Si", 0.2817, 0.1628, 0.8142], ["Ti", 0.1637, 0.4555, 0.6926], ["O", 0.8322, 0.4314, 0.7131], ["O", 0.0027, 0.1061, 0.6444], ["O", 0.0642, 0.0391, 0.74], ["O", 0.1661, 0.1592, 0.4339], ["O", 0.4512, 0.9218, 0.8305], ["O", 0.5588, 0.7473, 0.4542], ["Si", 0.3365, 0.1414, 0.9062], ["Ti", 0.4429, 0.61, 0.9164], ["Si", 0.512, 0.8481, 0.7082], ["Ti", 0.4493, 0.9003, 0.6126], ["Si", 0.8098, 0.5995, 0.8341], ["O", 0.6403, 0.6249, 0.5639], ["O", 0.0881, 0.7833, 0.8593], ["O", 0.7403, 0.5322, 0.957], ["O", 0.5454, 0.0359, 0.4604], ["Si", 0.9315, 0.1173, 0.5997], ["O", 0.442, 0.9086, 0.6688], ["Si", 0.6476, 0.2402, 0.8035], ["Ti", 0.5592, 0.4947, 0.8299], ["O", 0.3589, 0.1786, 0.857], ["Si", 0.9952, 0.8982, 0.8636], ["O", 0.8082, 0.4869, 0.6273], ["O", 0.5868, 0.9125, 0.8982], ["O", 0.8646, 0.4998, 0.541], ["O", 0.4833, 0.3479, 0.6317], ["O", 0.5621, 0.1212, 0.7995], ["Si", 0.4474, 0.8943, 0.8806], ["Ti", 0.9066, 0.5263, 0.6754], ["Si", 0.8227, 0.2386, 0.877], ["O", 0.3548, 0.0272, 0.5904], ["O", 0.3256, 0.5328, 0.9498], ["O", 0.8404, 0.5753, 0.883], ["O", 0.7817, 0.9465, 0.9618], ["O", 0.4397, 0.7323, 0.6027], ["O", 0.6378, 0.3501, 0.5694], ["Ti", 0.7925, 0.394, 0.5837], ["O", 0.7307, 0.4835, 0.819], ["Si", 0.737, 0.4976, 0.9089], ["O", 0.0326, 0.4026, 0.6495], ["O", 0.8395, 0.8134, 0.7494], ["O", 0.8511, 0.8637, 0.8721], ["Ti", 0.153, 0.3902, 0.6091], ["O", 0.97, 0.9444, 0.8139], ["Si", 0.4897, 0.6363, 0.5682], ["O", 0.4829, 0.5251, 0.4672], ["O", 0.196, 0.1916, 0.9122], ["Ti", 0.7782, 0.6655, 0.5371], ["Ti", 0.0484, 0.9956, 0.9523], ["Si", 0.5266, 0.3461, 0.6791], ["O", 0.1163, 0.464, 0.5585], ["O", 0.6974, 0.0284, 0.5278], ["O", 0.9838, 0.1406, 0.97], ["O", 0.7734, 0.2259, 0.8298], ["O", 0.0408, 0.9978, 0.8957], ["O", 0.0526, 0.5691, 0.7047], ["Ti", 0.8067, 0.836, 0.8041], ["Ti", 0.0943, 0.7068, 0.8087], ["O", 0.3403, 0.1343, 0.7694], ["O", 0.1536, 0.4071, 0.877], ["O", 0.714, 0.7125, 0.8263], ["O", 0.5312, 0.4806, 0.7004], ["O", 0.7999, 0.8205, 0.5569], ["O", 0.461, 0.7099, 0.7179], ["Si", 0.0921, 0.2973, 0.904], ["O", 0.8899, 0.2593, 0.5906], ["O", 0.2117, 0.2349, 0.6004], ["O", 0.9314, 0.6518, 0.8096], ["O", 0.2419, 0.3071, 0.8027], ["O", 0.031, 0.2658, 0.5098], ["O", 0.776, 0.1113, 0.898], ["O", 0.0335, 0.0369, 0.4802], ["O", 0.8704, 0.3681, 0.4392], ["O", 0.447, 0.6984, 0.5254], ["O", 0.8131, 0.0283, 0.6005], ["Si", 0.5408, 0.9768, 0.7945], ["O", 0.9714, 0.249, 0.8785], ["O", 0.4962, 0.9315, 0.7496], ["O", 0.3795, 0.864, 0.9895], ["O", 0.7444, 0.1676, 0.4635], ["O", 0.7578, 0.352, 0.9011], ["O", 0.5492, 0.3335, 0.8249], ["O", 0.8728, 0.1979, 0.7131], ["O", 0.6811, 0.6353, 0.7374], ["Si", 0.7293, 0.9487, 0.5692], ["O", 0.7639, 0.6861, 0.4824], ["Ti", 0.2563, 0.449, 0.8366], ["Si", 0.3044, 0.1556, 0.5703], ["Si", 0.7637, 0.2998, 0.7161], ["O", 0.4274, 0.2023, 0.942], ["O", 0.1942, 0.5799, 0.8097], ["O", 0.2798, 0.4418, 0.7338], ["Si", 0.0951, 0.9758, 0.7838], ["O", 0.1292, 0.6331, 0.9843], ["O", 0.4035, 0.7536, 0.8896], ["O", 0.3963, 0.5054, 0.8605], ["O", 0.3502, 0.3534, 0.4341], ["O", 0.664, 0.285, 0.6791], ["O", 0.4988, 0.551, 0.7808], ["O", 0.1688, 0.0634, 0.8168], ["O", 0.2264, 0.1256, 0.5278], ["Si", 0.4939, 0.3603, 0.5822], ["O", 0.6201, 0.1109, 0.9829], ["Ti", 0.0128, 0.4291, 0.5171], ["O", 0.5998, 0.5399, 0.8915], ["O", 0.3705, 0.8975, 0.4261], ["O", 0.683, 0.9361, 0.8023]]}, "structure_after_r2scan": {"lattice_angstrom": [[10.88, 0.0, 0.0], [0.0, 10.88, 0.0], [0.0, 0.0, 32.176]], "sites_fractional": [["Si", 0.0589, 0.0532, 0.4292], ["Si", 0.2535, 0.2602, 0.4094], ["Si", 0.9681, 0.4776, 0.4237], ["Si", 0.2911, 0.7743, 0.4179], ["Si", 0.4834, 0.9908, 0.416], ["Si", 0.7792, 0.2571, 0.423], ["Si", 0.4543, 0.4586, 0.4224], ["Si", 0.7066, 0.7749, 0.4395], ["Si", 0.1139, 0.3873, 0.3771], ["Si", 0.3795, 0.1292, 0.3736], ["Si", 0.1245, 0.8789, 0.3874], ["Si", 0.3797, 0.6198, 0.3767], ["Si", 0.6228, 0.3677, 0.3858], ["Si", 0.8944, 0.1251, 0.3824], ["Si", 0.6276, 0.8757, 0.3783], ["Si", 0.8557, 0.6384, 0.3908], ["Si", 0.0012, 0.2514, 0.3363], ["Si", 0.2466, 0.996, 0.3383], ["Si", 0.9936, 0.751, 0.3437], ["Si", 0.2477, 0.5034, 0.3362], ["Si", 0.5077, 0.2547, 0.3365], ["Si", 0.7573, 0.003, 0.3393], ["Si", 0.5045, 0.7498, 0.3365], ["Si", 0.7472, 0.5036, 0.3428], ["Si", 0.125, 0.125, 0.2959], ["Si", 0.375, 0.375, 0.2959], ["Si", 0.125, 0.625, 0.2959], ["Si", 0.375, 0.875, 0.2959], ["Si", 0.625, 0.125, 0.2959], ["Si", 0.875, 0.375, 0.2959], ["Si", 0.625, 0.625, 0.2959], ["Si", 0.875, 0.875, 0.2959], ["Si", 0.0, 0.0, 0.2536], ["Si", 0.25, 0.25, 0.2536], ["Si", 0.0, 0.5, 0.2536], ["Si", 0.25, 0.75, 0.2536], ["Si", 0.5, 0.0, 0.2536], ["Si", 0.75, 0.25, 0.2536], ["Si", 0.5, 0.5, 0.2536], ["Si", 0.75, 0.75, 0.2536], ["Si", 0.125, 0.375, 0.2113], ["Si", 0.375, 0.125, 0.2113], ["Si", 0.125, 0.875, 0.2113], ["Si", 0.375, 0.625, 0.2113], ["Si", 0.625, 0.375, 0.2113], ["Si", 0.875, 0.125, 0.2113], ["Si", 0.625, 0.875, 0.2113], ["Si", 0.875, 0.625, 0.2113], ["Si", 0.0, 0.25, 0.1691], ["Si", 0.25, 0.0, 0.1691], ["Si", 0.0, 0.75, 0.1691], ["Si", 0.25, 0.5, 0.1691], ["Si", 0.5, 0.25, 0.1691], ["Si", 0.75, 0.0, 0.1691], ["Si", 0.5, 0.75, 0.1691], ["Si", 0.75, 0.5, 0.1691], ["Si", 0.125, 0.125, 0.1268], ["Si", 0.375, 0.375, 0.1268], ["Si", 0.125, 0.625, 0.1268], ["Si", 0.375, 0.875, 0.1268], ["Si", 0.625, 0.125, 0.1268], ["Si", 0.875, 0.375, 0.1268], ["Si", 0.625, 0.625, 0.1268], ["Si", 0.875, 0.875, 0.1268], ["Si", 0.9938, 0.0048, 0.085], ["Si", 0.2486, 0.2539, 0.0824], ["Si", 0.0063, 0.4983, 0.0823], ["Si", 0.2535, 0.7459, 0.0882], ["Si", 0.5028, 0.998, 0.0854], ["Si", 0.7412, 0.2525, 0.0834], ["Si", 0.4994, 0.4954, 0.0829], ["Si", 0.7533, 0.7474, 0.0836], ["Si", 0.1331, 0.3786, 0.0351], ["Si", 0.3759, 0.1212, 0.0435], ["Si", 0.1257, 0.8696, 0.0499], ["Si", 0.3737, 0.6257, 0.0441], ["Si", 0.6078, 0.3672, 0.0356], ["Si", 0.8759, 0.1375, 0.0424], ["Si", 0.6269, 0.8734, 0.0424], ["Si", 0.879, 0.6246, 0.0399], ["Si", 0.9834, 0.279, 0.992], ["Si", 0.2742, 0.9648, 0.0097], ["Si", 0.0301, 0.7409, 0.0025], ["Si", 0.2396, 0.5423, 0.9943], ["Si", 0.4991, 0.2038, 0.9901], ["Si", 0.7265, 0.0257, 0.004], ["Si", 0.4786, 0.7664, 0.0036], ["Si", 0.768, 0.4734, 0.0023], ["O", 0.2048, 0.0224, 0.9688], ["O", 0.8539, 0.3578, 0.9894], ["O", 0.0183, 0.0775, 0.5606], ["O", 0.3547, 0.0007, 0.9035], ["O", 0.4185, 0.2553, 0.561], ["O", 0.6055, 0.9266, 0.5928], ["O", 0.6938, 0.3049, 0.7581], ["Si", 0.6876, 0.0352, 0.4762], ["O", 0.1458, 0.8439, 0.7777], ["O", 0.2509, 0.4709, 0.6419], ["O", 0.0486, 0.3564, 0.9503], ["Ti", 0.7391, 0.9627, 0.9083], ["Si", 0.4522, 0.6677, 0.4761], ["O", 0.8503, 0.6942, 0.6802], ["O", 0.4442, 0.4993, 0.5736], ["O", 0.7548, 0.9127, 0.4579], ["Si", 0.7607, 0.7536, 0.7146], ["O", 0.0367, 0.513, 0.4688], ["O", 0.5144, 0.6963, 0.9593], ["Ti", 0.0272, 0.1558, 0.6981], ["O", 0.3113, 0.7017, 0.4625], ["Si", 0.5388, 0.6019, 0.7329], ["Si", 0.0803, 0.1267, 0.5176], ["O", 0.1611, 0.2637, 0.706], ["O", 0.9997, 0.8422, 0.9657], ["O", 0.6613, 0.8491, 0.695], ["Ti", 0.307, 0.2787, 0.7385], ["O", 0.4456, 0.2658, 0.7084], ["Si", 0.2794, 0.1697, 0.8155], ["Ti", 0.169, 0.4562, 0.6914], ["O", 0.8407, 0.4491, 0.7142], ["O", 0.003, 0.1091, 0.6443], ["O", 0.0593, 0.0459, 0.7407], ["O", 0.1654, 0.1615, 0.4347], ["O", 0.4497, 0.9386, 0.83], ["O", 0.5592, 0.7453, 0.4528], ["Si", 0.3331, 0.1485, 0.9074], ["Ti", 0.4364, 0.6211, 0.917], ["Si", 0.5157, 0.8587, 0.7069], ["Ti", 0.4533, 0.9049, 0.6112], ["Si", 0.7993, 0.6128, 0.8354], ["O", 0.6438, 0.6294, 0.5653], ["O", 0.0836, 0.7856, 0.8601], ["O", 0.728, 0.5384, 0.9581], ["O", 0.5457, 0.0372, 0.4601], ["Si", 0.9344, 0.1223, 0.5991], ["O", 0.4469, 0.9202, 0.6675], ["Si", 0.6474, 0.2546, 0.8022], ["Ti", 0.5484, 0.5052, 0.8293], ["O", 0.3576, 0.1879, 0.858], ["Si", 0.9933, 0.9033, 0.8646], ["O", 0.8229, 0.4988, 0.6264], ["O", 0.5832, 0.9207, 0.8979], ["O", 0.8622, 0.4988, 0.5398], ["O", 0.4807, 0.3451, 0.6339], ["O", 0.5645, 0.1352, 0.7956], ["Si", 0.4441, 0.9039, 0.8799], ["Ti", 0.9148, 0.5389, 0.6751], ["Si", 0.8175, 0.2483, 0.8779], ["O", 0.357, 0.0295, 0.5889], ["O", 0.3212, 0.5403, 0.9494], ["O", 0.8279, 0.5877, 0.8842], ["O", 0.778, 0.9514, 0.9616], ["O", 0.4413, 0.7374, 0.6022], ["O", 0.6409, 0.353, 0.5734], ["Ti", 0.7967, 0.4004, 0.5843], ["O", 0.7205, 0.4982, 0.8193], ["Si", 0.7265, 0.5061, 0.9099], ["O", 0.035, 0.3979, 0.6522], ["O", 0.838, 0.8239, 0.7507], ["O", 0.8486, 0.8713, 0.8725], ["Ti", 0.1475, 0.3866, 0.6088], ["O", 0.9687, 0.9497, 0.8146], ["Si", 0.4931, 0.6395, 0.5682], ["O", 0.4829, 0.5231, 0.4677], ["O", 0.1926, 0.1986, 0.9119], ["Ti", 0.7803, 0.6689, 0.5363], ["Ti", 0.0498, 0.0003, 0.9523], ["Si", 0.5323, 0.3537, 0.6803], ["O", 0.1115, 0.4659, 0.56], ["O", 0.6981, 0.0284, 0.5264], ["O", 0.9792, 0.1435, 0.9653], ["O", 0.769, 0.2387, 0.8303], ["O", 0.0428, 0.0035, 0.8952], ["O", 0.0646, 0.5784, 0.7017], ["Ti", 0.8029, 0.8475, 0.8054], ["Ti", 0.0871, 0.7141, 0.8091], ["O", 0.3404, 0.1384, 0.7712], ["O", 0.1479, 0.4133, 0.8782], ["O", 0.7052, 0.7275, 0.8273], ["O", 0.5308, 0.4914, 0.6993], ["O", 0.8049, 0.8239, 0.5571], ["O", 0.4631, 0.7206, 0.7157], ["Si", 0.086, 0.3033, 0.9062], ["O", 0.8987, 0.2673, 0.5909], ["O", 0.212, 0.2339, 0.6004], ["O", 0.9211, 0.665, 0.8109], ["O", 0.2399, 0.313, 0.8026], ["O", 0.0302, 0.2669, 0.5093], ["O", 0.7706, 0.1201, 0.8981], ["O", 0.0344, 0.0362, 0.4801], ["O", 0.8702, 0.3692, 0.4401], ["O", 0.4505, 0.697, 0.5249], ["O", 0.8135, 0.0369, 0.5992], ["Si", 0.5395, 0.9905, 0.7936], ["O", 0.9659, 0.2587, 0.8792], ["O", 0.4992, 0.9395, 0.7488], ["O", 0.3752, 0.8692, 0.99], ["O", 0.7455, 0.1682, 0.4631], ["O", 0.7502, 0.3615, 0.9012], ["O", 0.5431, 0.3442, 0.8225], ["O", 0.8813, 0.2157, 0.7136], ["O", 0.6811, 0.6453, 0.7367], ["Si", 0.7333, 0.9522, 0.5679], ["O", 0.7597, 0.6901, 0.4832], ["Ti", 0.2466, 0.455, 0.8369], ["Si", 0.3058, 0.1583, 0.5693], ["Si", 0.7724, 0.3171, 0.7165], ["O", 0.4243, 0.2069, 0.9434], ["O", 0.1797, 0.5817, 0.8083], ["O", 0.2834, 0.444, 0.7334], ["Si", 0.0928, 0.9822, 0.7842], ["O", 0.128, 0.6399, 0.9839], ["O", 0.3993, 0.763, 0.8873], ["O", 0.3876, 0.5158, 0.8584], ["O", 0.3482, 0.3548, 0.4342], ["O", 0.674, 0.3036, 0.6789], ["O", 0.4948, 0.5634, 0.7793], ["O", 0.1662, 0.0704, 0.8171], ["O", 0.2281, 0.1301, 0.5268], ["Si", 0.4954, 0.3626, 0.5845], ["O", 0.6185, 0.1144, 0.9826], ["Ti", 0.0125, 0.4301, 0.5165], ["O", 0.5891, 0.5456, 0.8918], ["O", 0.3691, 0.9001, 0.4272], ["O", 0.6816, 0.9502, 0.8031]]}, "definitions": "The barrier for holes is the channel's valence edge less the insulator's, and that for electrons is the insulator's conduction edge less the channel's. By our own rule, the glass's valence edge passes over one filled level for every 20 anions, which in oxides usually puts it 0.2 to 0.7 eV under the highest, and with nitrogen can put it further. Its conduction edge passes over up to as many empty levels that are spread over fewer than ten atoms.", "notes_on_the_results": {"why_null": "Most of this design's stacks have no gap, so charge can cross their interfaces and pin the line-up. The mean barriers are left null, as are those of each stack with no gap."}, "run_times": ["r²SCAN and HSE06 on the channel's crystal in our DFT code (8 atoms): 26 s on 16 vCPUs (Intel Xeon).", "melt, quench and vibrations of the glass with PET-MAD, 6 runs (111 atoms): 844 to 1,694 s each on 4 vCPUs (AMD EPYC, Intel Xeon).", "r²SCAN relaxation of the glass in our DFT code, 6 runs (111 atoms): 128 to 650 s each on 16 vCPUs (AMD EPYC).", "levels of the glass in our DFT code, once with HSE06 and twice with dielectric-dependent PBE0, 6 runs (111 atoms): 292 to 588 s each on 16 vCPUs (AMD EPYC, Intel Xeon).", "melt and quench of the insulator on the channel with PET-MAD, 10 runs (224 atoms): 912 to 1,207 s each on 16 vCPUs (AMD EPYC, Intel Xeon).", "r²SCAN relaxation of the stack in our DFT code, 10 runs (224 atoms): 100 to 303 s each on 16 vCPUs (AMD EPYC, Intel Xeon)."]}